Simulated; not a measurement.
{"material": "amorphous SiO₂/largely crystalline HfO₂ with an oxide layer of 50% Sn and 50% Ti, at 10.9×10¹⁴ cations/cm²", "family": "thinner and thicker dipole layers between amorphous silica and largely crystalline hafnia", "design": {"dopant": "Ti", "codopant": "Sn", "share": 50, "cations": 12}, "added_cations_1e14_per_cm2": {"Sn": 5.44, "Ti": 5.44}, "method": "Learned potentials made this structure. NEP89 quenched the two films, and PET-MAD relaxed them, and then, with every mass set to 25 u, melted the middle of the stack at 5000 K, held it at 3200 K for 4.5 ps, cooled it to 1400 K in 9 ps and then to 100 K, and relaxed it. r²SCAN at 500 eV (PAW, Γ point, dipole correction) then relaxed it for up to 12 steps, towards 0.12 eV/Å. Atoms tagged 0 stayed where the potentials put them, and those tagged 2 moved as one body. The undoped stacks' and crystalline oxides' values were calculated beforehand in the DFT code, with the same PAW files. A threshold shift is the vacuum step of a blank, which is the same stack with a layer of HfO₂, less this stack's. The blank's layer has as many cations as this one. What HSE06 adds to the blank is taken from a blank with eight. No cell was tested for whether bonds still join the silica to the hafnia.", "check_against_measurements": "At this dose the method failed its check. With La, Al and Y, mean shifts from the blank were 0.37 V off, where predicting no shift gives 0.29, though the three came out in the measured order. From the stack with no layer, which wasn't the check's zero, they were 0.20 V off. The measured values were interpolated or scaled from other doses, and the other elements and quantities are unchecked at this one. No measured shift was compared for Sn. Measured with Ti alone, in other stacks: about +0.25 V for 1 nm of its oxide (Maeng et al., Applied Physics Letters 96, 082905, 2010).", "limits": "There is no silicon channel, gate metal or fixed charge, and the layer was put at the interface by hand. The potentials have no explicit long-range electrostatics. PET-MAD's energies favour large dipoles more than r²SCAN's do, so it probably exaggerates differences between layers. The slab's free faces can set its gap. The melt's height is fixed by an assumed volume for each oxide, which the added thickness mostly repeats.", "note": "This is one small glass. Its step scatters from glass to glass by 0.6 to 1.2 V, depending on the layer, so only the mean of many is a prediction. A state's shares are as the DFT code divides it among the atoms, and another division would give other shares.", "zero_of_the_shifts": "The blank only adds HfO₂ to HfO₂, which should shift nothing, yet its vacuum step lies 0.41 ± 0.05 V from that of the stack with no layer, for an unknown cause. So the zero of these shifts is unsure by about that much, and those from the blank were mostly more negative than the measured ones. This layer's mean shift is negative from the blank and positive from the stack with no layer, so the calculation doesn't show which way it moves a threshold.", "threshold_shift_of_all_cells_V": {"mean": -0.137, "standard_error": 0.065, "cells": 120, "mean_from_the_stack_with_no_layer": 0.294}, "r2SCAN": {"vacuum_step_hafnia_less_silica_eV": -2.526, "slab_gap_eV": 2.583, "highest_filled_state_shares": {"Si": 0.03, "O": 0.96, "Hf": 0.0, "Ti": 0.01, "Sn": 0.0}, "lowest_empty_state_shares": {"Si": 0.0, "O": 0.49, "Hf": 0.04, "Ti": 0.15, "Sn": 0.32}, "threshold_shift_V": 0.597, "largest_force_left_eV_per_angstrom": 0.117, "dopants": {"Sn": {"effective_coordination_number": 5.14, "oxygen_bond_angstrom": 2.036, "share_of_its_oxygens_on_Si": 0.12, "share_of_its_oxygens_on_Hf": 0.54}, "Ti": {"effective_coordination_number": 4.34, "oxygen_bond_angstrom": 1.881, "share_of_its_oxygens_on_Si": 0.23, "share_of_its_oxygens_on_Hf": 0.42}}, "Si_O_Si_bridges": 45, "oxygens_on_one_Si": 7, "O_O_bonds": 0}, "structure_from_the_learned_potentials": {"cell_angstrom": [10.5, 10.5, 31.0], "elements": "Si Si O O Si O O Si O Si Si Si O O O O Si Si O O O O Si O O O O O Si O Si O O O O O Si O Si O Si O O O O O O O O O Si O Si Si Si Si O Si O O O O O Si Si O O O O O O Si O Hf O Hf O O O O O O O O O Hf O Hf Hf O O O O O O Hf Hf O Hf Hf O O O O O O Hf Hf O Hf Hf Hf O O Hf O Hf O O Hf O Hf O O Hf Hf O Hf O O O O O O Hf O O O O Hf O Hf O O O O O Ti O Ti Ti O O Sn Sn O O O Sn Sn O O O Ti Sn Ti O O O Sn Ti O O O O O O O O O", "tags": "011000010001101000101101010110100101011010111000000101110001111011010101222121111121211212211212111121122221112122212222222212112221112211221111111111111111111111111111111111111111", "positions_angstrom": [[4.136, 7.156, 6.584], [9.51, 10.371, 12.989], [7.291, 2.336, 10.958], [8.192, 3.64, 8.902], [0.783, 10.255, 6.236], [3.46, 0.611, 9.268], [5.888, 6.121, 8.803], [4.363, 6.229, 11.853], [10.328, 5.417, 8.181], [1.398, 2.364, 6.73], [1.23, 7.497, 6.155], [7.03, 6.883, 13.031], [9.753, 9.16, 11.927], [1.045, 3.868, 6.306], [3.659, 2.462, 10.826], [9.166, 0.664, 9.101], [3.33, 0.616, 7.661], [4.938, 7.411, 9.2], [5.424, 6.63, 12.992], [4.761, 0.127, 7.122], [4.225, 1.384, 14.507], [4.36, 9.404, 13.719], [5.347, 4.935, 7.781], [3.061, 0.376, 12.091], [4.253, 4.158, 8.69], [9.454, 9.896, 14.59], [7.31, 9.97, 7.337], [1.205, 6.636, 10.259], [9.176, 7.721, 11.389], [4.71, 5.647, 6.465], [8.468, 3.319, 10.44], [0.608, 2.029, 8.111], [0.932, 1.259, 5.601], [1.228, 0.901, 10.37], [3.703, 7.352, 8.143], [2.289, 4.449, 10.278], [5.804, 9.42, 7.405], [4.771, 4.788, 11.209], [9.45, 5.027, 12.678], [8.168, 1.87, 6.956], [0.003, 1.519, 9.528], [9.794, 10.191, 6.832], [8.055, 0.434, 12.631], [5.58, 0.824, 12.262], [2.253, 2.99, 13.742], [0.265, 6.257, 5.712], [1.03, 7.616, 7.785], [5.348, 8.243, 6.337], [2.071, 10.156, 7.254], [5.714, 8.797, 8.909], [7.937, 3.423, 7.329], [9.934, 2.643, 10.509], [8.584, 0.428, 7.579], [2.815, 1.09, 10.66], [3.799, 3.933, 10.225], [1.638, 5.491, 11.326], [6.418, 3.913, 7.152], [10.377, 4.962, 6.619], [2.784, 7.264, 5.727], [4.434, 7.372, 10.707], [9.744, 6.67, 12.507], [8.599, 4.637, 11.318], [1.09, 6.121, 18.435], [0.256, 6.779, 8.95], [4.305, 0.436, 13.144], [7.554, 7.525, 11.62], [2.973, 2.084, 7.031], [9.491, 7.501, 9.773], [0.846, 8.879, 5.385], [9.6, 3.871, 13.888], [8.918, 4.305, 6.374], [6.988, 1.602, 12.372], [3.452, 0.344, 25.551], [10.072, 7.342, 24.088], [5.938, 2.093, 23.787], [8.8, 5.698, 21.432], [5.935, 5.592, 23.795], [10.316, 2.06, 20.021], [4.043, 7.114, 15.745], [1.424, 0.148, 18.106], [9.484, 3.804, 21.957], [4.956, 4.18, 14.596], [0.686, 9.091, 23.795], [7.405, 7.364, 21.538], [0.684, 5.593, 23.801], [3.776, 3.572, 18.686], [4.285, 5.223, 17.545], [2.159, 2.093, 25.179], [8.366, 9.157, 21.484], [8.7, 3.841, 25.556], [8.661, 2.098, 23.592], [7.205, 9.395, 19.672], [9.859, 0.274, 21.872], [3.414, 2.1, 23.595], [6.334, 0.881, 18.079], [10.071, 3.842, 24.084], [3.558, 1.991, 21.511], [9.944, 7.463, 21.942], [8.085, 2.345, 17.86], [8.729, 1.99, 21.436], [5.936, 9.092, 23.792], [9.275, 0.932, 17.457], [9.152, 6.642, 19.545], [3.412, 9.09, 23.599], [3.45, 3.842, 25.554], [8.658, 5.591, 23.599], [2.158, 5.591, 25.184], [3.384, 9.073, 21.44], [1.96, 3.643, 18.004], [0.491, 3.958, 19.246], [2.157, 9.091, 25.183], [0.621, 7.321, 20.137], [8.7, 0.345, 25.546], [8.699, 7.342, 25.558], [7.407, 9.091, 25.18], [6.89, 2.736, 16.238], [10.075, 0.343, 24.079], [6.259, 3.841, 25.605], [3.409, 5.591, 23.598], [7.408, 2.093, 25.176], [3.449, 7.341, 25.552], [4.824, 0.343, 24.081], [6.261, 0.344, 25.605], [1.009, 3.841, 25.611], [2.777, 5.231, 21.544], [7.406, 5.591, 25.182], [4.72, 7.508, 21.893], [5.843, 6.306, 20.645], [1.012, 0.343, 25.606], [1.009, 7.344, 25.615], [6.258, 7.343, 25.608], [9.255, 8.852, 16.924], [4.638, 0.282, 21.967], [4.658, 2.026, 19.791], [4.821, 3.842, 24.08], [8.661, 9.088, 23.597], [2.357, 3.377, 20.489], [1.866, 9.001, 19.939], [0.687, 2.094, 23.792], [4.821, 7.34, 24.082], [6.841, 8.21, 16.85], [8.161, 8.108, 18.474], [4.314, 3.845, 22.083], [0.549, 1.716, 15.504], [4.054, 5.376, 20.031], [6.974, 2.693, 13.544], [2.277, 4.852, 15.568], [3.359, 3.446, 15.082], [6.407, 6.799, 18.812], [3.078, 9.576, 18.354], [7.821, 9.124, 15.454], [7.484, 2.103, 19.84], [0.549, 4.681, 12.164], [3.413, 8.956, 15.328], [5.69, 6.548, 16.894], [7.711, 5.448, 13.469], [2.235, 7.201, 21.474], [4.069, 2.604, 16.853], [0.127, 10.429, 16.355], [0.612, 0.218, 20.03], [3.037, 7.904, 17.885], [1.508, 9.089, 15.661], [6.971, 5.392, 16.054], [6.162, 0.574, 19.878], [5.422, 1.212, 16.236], [0.473, 2.561, 13.933], [6.719, 10.485, 15.359], [7.074, 4.845, 20.986], [9.267, 3.869, 18.319], [2.512, 6.115, 17.038], [6.761, 4.088, 14.73], [9.776, 9.113, 19.83], [2.805, 6.118, 12.314], [7.345, 7.97, 14.19], [0.078, 1.081, 12.926], [7.294, 0.415, 21.589], [2.152, 0.529, 21.308], [4.371, 9.701, 19.674], [4.08, 10.166, 16.804], [0.674, 5.312, 20.809]]}, "structure_after_r2SCAN": {"cell_angstrom": [10.5, 10.5, 31.0], "elements": "Si Si O O Si O O Si O Si Si Si O O O O Si Si O O O O Si O O O O O Si O Si O O O O O Si O Si O Si O O O O O O O O O Si O Si Si Si Si O Si O O O O O Si Si O O O O O O Si O Hf O Hf O O O O O O O O O Hf O Hf Hf O O O O O O Hf Hf O Hf Hf O O O O O O Hf Hf O Hf Hf Hf O O Hf O Hf O O Hf O Hf O O Hf Hf O Hf O O O O O O Hf O O O O Hf O Hf O O O O O Ti O Ti Ti O O Sn Sn O O O Sn Sn O O O Ti Sn Ti O O O Sn Ti O O O O O O O O O", "tags": "011000010001101000101101010110100101011010111000000101110001111011010101222121111121211212211212111121122221112122212222222212112221112211221111111111111111111111111111111111111111", "positions_angstrom": [[4.136, 7.156, 6.584], [9.442, 10.422, 12.91], [7.274, 2.36, 10.929], [8.192, 3.64, 8.902], [0.783, 10.255, 6.236], [3.46, 0.611, 9.268], [5.888, 6.121, 8.803], [4.322, 6.235, 11.841], [10.328, 5.417, 8.181], [1.398, 2.364, 6.73], [1.23, 7.497, 6.155], [6.981, 6.936, 12.962], [9.695, 9.196, 11.876], [1.045, 3.868, 6.306], [3.608, 2.473, 10.823], [9.166, 0.664, 9.101], [3.33, 0.616, 7.661], [4.938, 7.411, 9.2], [5.382, 6.664, 12.974], [4.761, 0.127, 7.122], [4.124, 1.454, 14.426], [4.332, 9.456, 13.69], [5.347, 4.935, 7.781], [2.998, 0.378, 12.068], [4.253, 4.158, 8.69], [9.383, 9.967, 14.513], [7.31, 9.97, 7.337], [1.183, 6.652, 10.273], [9.138, 7.75, 11.337], [4.71, 5.647, 6.465], [8.464, 3.333, 10.429], [0.608, 2.029, 8.111], [0.932, 1.259, 5.601], [1.2, 0.892, 10.355], [3.703, 7.352, 8.143], [2.266, 4.467, 10.278], [5.804, 9.42, 7.405], [4.735, 4.791, 11.215], [9.398, 5.075, 12.656], [8.168, 1.87, 6.956], [-0.011, 1.529, 9.516], [9.794, 10.191, 6.832], [7.97, 0.45, 12.589], [5.517, 0.875, 12.214], [2.2, 3.049, 13.614], [0.265, 6.257, 5.712], [1.03, 7.616, 7.785], [5.348, 8.243, 6.337], [2.071, 10.156, 7.254], [5.714, 8.797, 8.909], [7.937, 3.423, 7.329], [9.931, 2.66, 10.503], [8.584, 0.428, 7.579], [2.781, 1.095, 10.633], [3.774, 3.938, 10.212], [1.614, 5.502, 11.326], [6.418, 3.913, 7.152], [10.377, 4.962, 6.619], [2.784, 7.264, 5.727], [4.4, 7.374, 10.698], [9.696, 6.714, 12.476], [8.566, 4.656, 11.304], [0.911, 6.233, 18.33], [0.256, 6.779, 8.95], [4.248, 0.479, 13.09], [7.512, 7.544, 11.544], [2.973, 2.084, 7.031], [9.481, 7.511, 9.742], [0.846, 8.879, 5.385], [9.533, 3.936, 13.88], [8.918, 4.305, 6.374], [6.928, 1.638, 12.328], [3.104, 0.467, 25.424], [9.724, 7.465, 23.96], [5.59, 2.216, 23.66], [8.509, 5.819, 21.283], [5.588, 5.714, 23.668], [10.068, 2.174, 19.893], [3.885, 7.179, 15.62], [1.245, 0.265, 17.987], [9.18, 3.928, 21.831], [4.851, 4.25, 14.49], [0.338, 9.213, 23.668], [7.119, 7.494, 21.396], [0.336, 5.716, 23.674], [3.587, 3.674, 18.551], [4.145, 5.31, 17.43], [1.811, 2.216, 25.052], [8.098, 9.272, 21.352], [8.352, 3.964, 25.429], [8.313, 2.22, 23.465], [6.97, 9.513, 19.542], [9.577, 0.39, 21.744], [3.066, 2.222, 23.468], [6.167, 0.97, 17.955], [9.723, 3.965, 23.957], [3.275, 2.107, 21.377], [9.642, 7.594, 21.813], [7.935, 2.451, 17.742], [8.475, 2.115, 21.3], [5.588, 9.214, 23.665], [9.146, 1.057, 17.33], [8.901, 6.749, 19.404], [3.064, 9.213, 23.472], [3.102, 3.965, 25.427], [8.31, 5.714, 23.472], [1.81, 5.714, 25.057], [3.1, 9.189, 21.307], [1.784, 3.799, 17.859], [0.296, 4.092, 19.097], [1.81, 9.214, 25.056], [0.365, 7.429, 20.004], [8.352, 0.468, 25.419], [8.351, 7.465, 25.43], [7.059, 9.213, 25.053], [6.734, 2.834, 16.149], [9.727, 0.465, 23.952], [5.911, 3.964, 25.478], [3.061, 5.714, 23.47], [7.061, 2.216, 25.049], [3.101, 7.464, 25.425], [4.476, 0.466, 23.954], [5.913, 0.467, 25.478], [0.661, 3.963, 25.484], [2.493, 5.346, 21.404], [7.059, 5.714, 25.055], [4.416, 7.627, 21.762], [5.565, 6.463, 20.489], [0.664, 0.466, 25.478], [0.661, 7.467, 25.488], [5.911, 7.466, 25.481], [9.084, 8.974, 16.832], [4.315, 0.394, 21.867], [4.425, 2.129, 19.682], [4.473, 3.965, 23.953], [8.313, 9.211, 23.47], [2.087, 3.484, 20.354], [1.612, 9.094, 19.791], [0.339, 2.217, 23.665], [4.474, 7.463, 23.954], [6.663, 8.305, 16.698], [7.934, 8.229, 18.336], [4.015, 3.962, 21.954], [0.513, 1.796, 15.395], [3.785, 5.501, 19.907], [6.918, 2.741, 13.495], [2.149, 4.935, 15.453], [3.247, 3.528, 14.973], [6.164, 6.935, 18.664], [2.877, 9.648, 18.217], [7.707, 9.232, 15.347], [7.266, 2.235, 19.696], [0.504, 4.711, 12.167], [3.284, 9.028, 15.233], [5.532, 6.629, 16.728], [7.658, 5.507, 13.421], [1.935, 7.309, 21.361], [3.926, 2.699, 16.748], [-0.006, 10.537, 16.238], [0.354, 0.328, 19.862], [2.911, 7.954, 17.793], [1.402, 9.184, 15.631], [6.857, 5.47, 15.98], [5.948, 0.701, 19.745], [5.284, 1.299, 16.13], [0.41, 2.641, 13.822], [6.619, 10.609, 15.258], [6.786, 4.986, 20.796], [9.096, 3.989, 18.147], [2.352, 6.181, 16.936], [6.655, 4.169, 14.628], [9.534, 9.227, 19.7], [2.774, 6.124, 12.321], [7.302, 8.056, 14.083], [-0.01, 1.146, 12.845], [7.016, 0.548, 21.449], [1.867, 0.645, 21.147], [4.12, 9.811, 19.567], [3.933, 10.25, 16.713], [0.382, 5.42, 20.684]]}, "run_times": ["melt and quench of 2 cells with the learned potential PET-MAD, 64 runs (180 atoms): 2,502 to 6,397 s each on 4 vCPUs (AMD EPYC, Intel Xeon).", "r²SCAN relaxation, 127 runs (180 atoms): 124 to 801 s each on 16 vCPUs (AMD EPYC, Intel Xeon).", "HSE06 single point, 4 runs (180 atoms): 538 to 1,555 s each on 16 vCPUs (AMD EPYC, Intel Xeon)."]}